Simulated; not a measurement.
{"formula": "Ti4Pd3Cu4", "space_group": "Immm", "property": "electric field gradients and quadrupole couplings", "method": {"name": "r²SCAN", "program": "our DFT code", "known_error": "In our tests on 74 crystals, none a known magnet or with a U, 83 quadrupole couplings lay typically 10% from the measured ones, but small ones can be far off, and in four salts with nearly degenerate d orbitals Fe's Mössbauer splittings were mostly 1.6 to 3 times too large."}, "notes": ["The gradients are for atoms at rest. Vzz is the tensor's principal value of largest size. A coupling is the size of eQVzz/h, for the isotope's tabulated quadrupole moment Q (Stone, IAEA, INDC(NDS)-0833, 2021). A site's number counts its element's sites in the structure's order.", "The gradients are those of the magnetic state, whose order, uneven filling of the orbitals or slight distortion can give a site a gradient or an asymmetry that the structure's symmetry forbids. Where it makes a site's atoms differ, the largest is given. An NQR line leaves out the hyperfine field of that order, which would split it.", "The remaining notes are on the crystal's structure and ground state.", "r²SCAN can give a metal moments that are too large, or that the real one lacks, and can choose the wrong order."], "caution": "Some of these results are doubtful; see the notes after them.", "structure": {"cell": {"a": 2.861, "b": 3.588, "c": 30.272}, "sites": [["Ti", "4i", 0, 0, 0.1842], ["Ti", "4i", 0, 0, 0.45], ["Pd", "2a", 0, 0, 0], ["Pd", "4i", 0, 0, 0.3613], ["Cu", "4i", 0, 0, 0.0932], ["Cu", "4i", 0, 0, 0.2697]], "relaxed_in": "r²SCAN", "starting_structure": "a calculated one from the Alexandria database"}, "values": {"sites": {"Ti1": {"Vzz_1e21_V_per_m2": 1.03, "asymmetry": 0.79, "isotope": "49Ti", "quadrupole_coupling_size_MHz": 6.17, "highest_NQR_line_MHz": 1.23}, "Ti2": {"Vzz_1e21_V_per_m2": -0.59, "asymmetry": 0.99, "isotope": "49Ti", "quadrupole_coupling_size_MHz": 3.54, "highest_NQR_line_MHz": 0.679}, "Pd1": {"Vzz_1e21_V_per_m2": -5.35, "asymmetry": 0.41, "isotope": "105Pd", "quadrupole_coupling_size_MHz": 85.4, "highest_NQR_line_MHz": 24.9}, "Pd2": {"Vzz_1e21_V_per_m2": 6.05, "asymmetry": 0.2, "isotope": "105Pd", "quadrupole_coupling_size_MHz": 96.5, "highest_NQR_line_MHz": 28.7}, "Cu1": {"Vzz_1e21_V_per_m2": 0.24, "asymmetry": 0.01, "Vzz_axis": "along b", "isotope": "63Cu", "quadrupole_coupling_size_MHz": 1.29, "highest_NQR_line_MHz": 0.643}, "Cu2": {"Vzz_1e21_V_per_m2": 1.09, "asymmetry": 0.29, "Vzz_axis": "along c (along its bonds to Pd and Ti)", "isotope": "63Cu", "quadrupole_coupling_size_MHz": 5.78, "highest_NQR_line_MHz": 2.93}}}, "ground_state": {"method": "r²SCAN", "program": "our DFT code", "energy_above_hull_meV_per_atom": 53, "magnetic_order": "antiferromagnetic", "kind_of_order_is_decided_in_this_method": false}, "notes_on_the_results": {"notes": ["At Cu1, a coarser mesh of k-points changes the gradient by 12%.", "By Löwdin's projections, Cu1's d orbitals hold 9.69 electrons, and dxy + dx²−y² − (dxz + dyz)/2 − dz² is +0.01, with z along the axis of Vzz; Cu2's d orbitals hold 9.68 electrons, and dxy + dx²−y² − (dxz + dyz)/2 − dz² is +0.04, with z along the axis of Vzz. These counts move charge from anions to cations, so they compare only between sites with like neighbours, and to about 0.03 electron. A positive imbalance makes Vzz more positive, but uneven p orbitals, which aren't counted, often outweigh it.", "The gradient at Pd1 and Pd2 is what is left of large parts that cancel. In our repeats of gradients over 0.3 × 10²¹ V/m² that passed our other checks, our DFT code's and VASP's sizes differed by over a quarter at 3 of 36 sites of Pd and 12 of 55 of Pt.", "At Ti1, Ti2, Pd1 and Pd2, a coarser mesh of k-points may change the gradient by up to a quarter, or by 0.04 × 10²¹ V/m² where it is small.", "Where the asymmetry is near 1, Vzz's sign and axis say little.", "The remaining notes are on the crystal's structure and ground state.", "The magnetic order is undecided, since the lowest states are too close to rank with confidence."]}, "run_times": {"this_property": ["Our DFT code, r²SCAN single point with electric field gradients, 2 runs (22 atoms, spin-polarised): 3.1 min (280 k-points) and 3.5 min (660 k-points) on 16 vCPUs (AMD EPYC).", "Our DFT code, r²SCAN single point (22 atoms, 324 k-points, spin-polarised): 3.2 min on 16 vCPUs (AMD EPYC).", "Together these used 2.6 vCPU-hours."]}}